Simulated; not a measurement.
{"material": "amorphous Ti₁O₁.₄₅N₀.₃₆ on monolayer WS₂", "family": "amorphous insulators on monolayer channels", "design": {"channel": "WS2", "host": "Ti", "guest": null, "share": 0.3, "nitrogen": 0.2}, "what": "one periodic stack of amorphous Ti₁O₁.₄₅N₀.₃₆ and monolayer WS₂, with two interfaces", "formula": "Ti42W12H8N16O64S24", "method": "A stack is periodic, with one perfect trigonal prismatic sheet of 12 formula units between the two faces of a film of the insulator. The film was melted and quenched alone by the learned potential PET-MAD, with every mass set to 25 u, and four hydrogens on each face, which extra anions balance (two H₂O in an oxide). Restraints kept it within 21 Å, the anions apart, and each hydrogen on an anion near its face. That potential, with D3's dispersion, laid the sheet on the film and set the stack's height. Then r²SCAN+rVV10 relaxed its atoms for up to about eight steps at Γ, and r²SCAN at one other k-point lined up the sheet and the film's middle by the potentials at their atoms. The insulator's edges are medians over 6 cells of the glass alone, which PET-MAD quenched and r²SCAN relaxed. They are from PBE0 with 1/ε∞ of exact exchange, in one snapshot of PET-MAD's zero-point and 300 K vibrations. The sheet is cut from the 2H crystal, as r²SCAN+rVV10 relaxes that. Its edges are the free sheet's in HSE06, each moved as spin–orbit coupling moves r²SCAN's. The code is our DFT code, but for the crystal, the spin–orbit shifts and the glass's ε∞, which are VASP's.", "check_against_measurements": {"summary": "This method failed its check, against 20 barriers for holes by photoemission on MoS₂ and WS₂ of one or more layers. A change of insulator was 1.31 eV off (root mean square), where 0.5 was allowed and predicting no change gives 1.28. The values were 1.0 eV off, and the worst, one each of TiO₂ and ZnO, 2.5 eV. Three changes of channel on silica were 0.95 eV off, against 0.57. Six conduction edges by internal photoemission were from 0.4 eV too low to 1.4 eV too high. These figures are from before hydrogen was tethered to the anions in the melt. The channel's gap, which the barrier for electrons subtracts, is unchecked, as are the density, the permittivity and the bonds.", "properties": {}}, "caveats": ["The barriers rest on the dipoles of the film's faces, which the potential and the assumed amount of hydrogen set, and the standard errors leave that out. The potential feels no long-range field, and nothing keeps a film unpolarised. So a stack's barriers are for the film's middle, between faces whose own can differ by 2 eV. An insulator that is grown on a sheet may meet it quite differently, and its screening of the sheet's gap isn't included.", "A stack has a gap if r²SCAN gives it over 0.3 eV at its one k-point. The others are averaged in, and the mean is unsound if they are the majority.", "By our own rule, a cell is partly crystallised if its cations' strongest Bragg peak is over half a perfect crystal's. Glassy ones have 0.15 to 0.4 of it, and some lie between.", "The hybrid's gaps of these glasses can miss those of real films by about 2 eV either way. Silica's is 9.9 eV against a measured 8.9 (Afanas'ev and Stesmans, 2000).", "The quick quench leaves defects in some films, such as molecules of water, or silicon with under four anions."], "this_stack": {"electron_barrier_ev": 0.097, "hole_barrier_ev": 1.25, "r2scan_gap_at_one_k_point_ev": 1.685}, "mean_of_all_stacks": {"electron_barrier_ev": -0.058, "hole_barrier_ev": 1.405, "percent_with_a_gap": 100.0}, "partly_crystallised": false, "strongest_bragg_peak_of_the_cations": 0.293, "closest_pair_across_without_hydrogen": {"atoms": "S–O", "angstrom": 2.89}, "hydrogens_on_no_anion": 0, "oxygens_with_two_or_more_hydrogens": 0, "quench_ps": 14.1, "structure_from_learned_potential": {"lattice_angstrom": [[10.97, 0.0, 0.0], [-5.485, 9.5, 0.0], [0.0, 0.0, 24.448]], "sites_fractional": [["W", 0.1556, 0.6442, 0.0541], ["S", 0.8227, 0.3116, 0.9908], ["S", 0.8221, 0.311, 0.119], ["W", 0.3226, 0.9776, 0.0545], ["S", 0.9886, 0.6445, 0.9907], ["S", 0.9901, 0.6449, 0.1187], ["W", 0.1551, 0.1435, 0.0565], ["S", 0.8231, 0.8118, 0.9909], ["S", 0.824, 0.8129, 0.1183], ["W", 0.322, 0.4771, 0.0552], ["S", 0.9914, 0.1456, 0.9914], ["S", 0.9885, 0.1455, 0.1195], ["W", 0.4898, 0.8118, 0.0535], ["S", 0.1568, 0.4771, 0.9908], ["S", 0.1562, 0.479, 0.1187], ["W", 0.4901, 0.3111, 0.0564], ["S", 0.1559, 0.9789, 0.9915], ["S", 0.1567, 0.9769, 0.1192], ["W", 0.6566, 0.6448, 0.0548], ["S", 0.3225, 0.3078, 0.9941], ["S", 0.3228, 0.3121, 0.1202], ["W", 0.8236, 0.979, 0.0549], ["S", 0.4892, 0.6431, 0.9908], ["S", 0.4885, 0.6459, 0.1174], ["W", 0.6564, 0.1446, 0.0546], ["S", 0.3225, 0.8116, 0.9897], ["S", 0.3235, 0.8112, 0.1175], ["W", 0.8228, 0.4783, 0.0551], ["S", 0.4895, 0.1456, 0.9914], ["S", 0.4894, 0.1429, 0.1189], ["W", 0.9897, 0.811, 0.055], ["S", 0.6545, 0.4766, 0.9915], ["S", 0.6569, 0.4795, 0.1195], ["W", 0.9895, 0.3117, 0.055], ["S", 0.6581, 0.9789, 0.9906], ["S", 0.6549, 0.9772, 0.1178], ["O", 0.7142, 0.7151, 0.504], ["N", 0.6713, 0.1459, 0.3501], ["N", 0.6416, 0.8596, 0.565], ["Ti", 0.2468, 0.6563, 0.5341], ["O", 0.9255, 0.5247, 0.3925], ["O", 0.1763, 0.4574, 0.5501], ["Ti", 0.2495, 0.1429, 0.5935], ["Ti", 0.7653, 0.915, 0.2735], ["Ti", 0.1459, 0.831, 0.6405], ["O", 0.9522, 0.7265, 0.625], ["O", 0.9974, 0.0864, 0.3826], ["Ti", 0.3792, 0.8699, 0.716], ["O", 0.2952, 0.3292, 0.5708], ["N", 0.7756, 0.9589, 0.4443], ["O", 0.959, 0.9038, 0.522], ["Ti", 0.3123, 0.475, 0.6154], ["N", 0.5766, 0.9403, 0.6781], ["Ti", 0.4048, 0.6455, 0.7772], ["Ti", 0.2852, 0.9385, 0.4881], ["Ti", 0.7994, 0.9246, 0.5206], ["O", 0.4201, 0.3019, 0.3701], ["O", 0.3154, 0.6759, 0.719], ["O", 0.6213, 0.2897, 0.503], ["O", 0.5355, 0.5451, 0.5983], ["Ti", 0.9725, 0.0433, 0.6613], ["O", 0.0301, 0.335, 0.7549], ["N", 0.3727, 0.6642, 0.855], ["Ti", 0.9587, 0.1617, 0.7946], ["O", 0.8862, 0.581, 0.7598], ["O", 0.3806, 0.4172, 0.6777], ["Ti", 0.5576, 0.671, 0.5441], ["N", 0.1427, 0.3772, 0.6534], ["N", 0.1528, 0.0106, 0.6539], ["O", 0.0517, 0.9063, 0.7841], ["O", 0.3773, 0.0494, 0.7396], ["O", 0.1885, 0.3364, 0.3057], ["O", 0.8547, 0.7438, 0.4132], ["Ti", 0.6391, 0.9943, 0.4019], ["Ti", 0.7304, 0.2261, 0.5295], ["O", 0.8957, 0.2824, 0.2807], ["O", 0.4093, 0.6067, 0.4916], ["O", 0.2474, 0.0255, 0.5429], ["Ti", 0.9374, 0.1678, 0.4444], ["O", 0.8423, 0.8051, 0.316], ["N", 0.1637, 0.8133, 0.715], ["Ti", 0.4837, 0.8839, 0.5908], ["Ti", 0.6793, 0.8739, 0.7262], ["Ti", 0.0215, 0.263, 0.5651], ["O", 0.0668, 0.7572, 0.3431], ["O", 0.4041, 0.3373, 0.4783], ["Ti", 0.186, 0.0242, 0.7331], ["O", 0.2698, 0.431, 0.4141], ["Ti", 0.5815, 0.3672, 0.3145], ["O", 0.2809, 0.1128, 0.8706], ["N", 0.6628, 0.7174, 0.2313], ["Ti", 0.0567, 0.7452, 0.7794], ["N", 0.0862, 0.2425, 0.4908], ["N", 0.4755, 0.8747, 0.7854], ["O", 0.342, 0.8901, 0.636], ["O", 0.4902, 0.3361, 0.8287], ["O", 0.4693, 0.6128, 0.3614], ["O", 0.123, 0.675, 0.5794], ["O", 0.0976, 0.1885, 0.8386], ["O", 0.2359, 0.6432, 0.3617], ["O", 0.0564, 0.1205, 0.5901], ["N", 0.774, 0.0051, 0.7801], ["Ti", 0.3604, 0.4204, 0.3437], ["O", 0.6151, 0.1845, 0.7966], ["O", 0.3346, 0.4098, 0.8942], ["O", 0.5312, 0.9782, 0.883], ["O", 0.5786, 0.6932, 0.752], ["N", 0.0599, 0.1286, 0.7265], ["N", 0.8777, 0.1596, 0.6442], ["O", 0.8173, 0.881, 0.6807], ["O", 0.5941, 0.3848, 0.7181], ["O", 0.1928, 0.6227, 0.4618], ["Ti", 0.3697, 0.8285, 0.8517], ["O", 0.9375, 0.0627, 0.2731], ["O", 0.1095, 0.8051, 0.4575], ["Ti", 0.5364, 0.4057, 0.6444], ["Ti", 0.0078, 0.2268, 0.3178], ["Ti", 0.9204, 0.5673, 0.5928], ["O", 0.8394, 0.1856, 0.8528], ["Ti", 0.1071, 0.6645, 0.3997], ["Ti", 0.3637, 0.6434, 0.4102], ["Ti", 0.696, 0.1237, 0.6552], ["O", 0.3022, 0.2196, 0.7579], ["O", 0.4029, 0.0773, 0.4417], ["Ti", 0.2168, 0.3294, 0.7247], ["Ti", 0.2745, 0.3932, 0.4877], ["O", 0.4365, 0.2305, 0.6218], ["Ti", 0.9738, 0.3405, 0.6844], ["O", 0.6572, 0.3644, 0.3942], ["O", 0.9665, 0.2962, 0.3862], ["N", 0.5818, 0.2416, 0.2598], ["O", 0.8741, 0.5878, 0.5224], ["O", 0.8875, 0.3595, 0.5633], ["Ti", 0.7017, 0.1666, 0.2749], ["Ti", 0.8528, 0.9044, 0.3832], ["O", 0.7629, 0.5164, 0.3037], ["Ti", 0.6436, 0.0485, 0.8229], ["Ti", 0.9111, 0.744, 0.4868], ["Ti", 0.7962, 0.3132, 0.3892], ["Ti", 0.299, 0.2777, 0.8411], ["O", 0.9645, 0.5009, 0.6648], ["Ti", 0.4993, 0.2696, 0.4432], ["O", 0.3028, 0.4455, 0.7833], ["O", 0.707, 0.9203, 0.3453], ["Ti", 0.4966, 0.2417, 0.7711], ["O", 0.179, 0.7672, 0.8333], ["O", 0.7651, 0.2777, 0.7044], ["O", 0.6157, 0.1006, 0.585], ["O", 0.3845, 0.6719, 0.5939], ["O", 0.7544, 0.1893, 0.4492], ["Ti", 0.8805, 0.666, 0.3451], ["Ti", 0.7948, 0.4611, 0.7046], ["O", 0.4744, 0.8487, 0.4155], ["O", 0.6675, 0.9952, 0.2462], ["O", 0.4874, 0.4472, 0.2858], ["O", 0.732, 0.4737, 0.6319], ["N", 0.3775, 0.8604, 0.5267], ["O", 0.8472, 0.123, 0.5275], ["H", 0.5471, 0.2469, 0.2215], ["H", 0.7313, 0.6906, 0.2147], ["H", 0.598, 0.712, 0.2003], ["H", 0.602, 0.6361, 0.2579], ["H", 0.1845, 0.0376, 0.8718], ["H", 0.3121, 0.5729, 0.8759], ["H", 0.8653, 0.2579, 0.8799], ["H", 0.4329, 0.4792, 0.8975]]}, "structure_after_r2scan": {"lattice_angstrom": [[10.97, 0.0, 0.0], [-5.485, 9.5, 0.0], [0.0, 0.0, 24.448]], "sites_fractional": [["W", 0.1475, 0.5864, 0.0569], ["S", 0.8138, 0.2535, 0.9931], ["S", 0.8138, 0.2533, 0.1217], ["W", 0.3144, 0.9207, 0.0571], ["S", 0.9805, 0.586, 0.9927], ["S", 0.9815, 0.5869, 0.1212], ["W", 0.1475, 0.0864, 0.0576], ["S", 0.8144, 0.7533, 0.9927], ["S", 0.8161, 0.754, 0.1207], ["W", 0.3131, 0.4189, 0.0572], ["S", 0.9816, 0.0873, 0.9929], ["S", 0.9803, 0.0866, 0.1215], ["W", 0.4813, 0.7544, 0.0567], ["S", 0.1472, 0.4193, 0.9928], ["S", 0.1471, 0.4202, 0.1214], ["W", 0.4805, 0.2534, 0.058], ["S", 0.148, 0.921, 0.9927], ["S", 0.1476, 0.9195, 0.1214], ["W", 0.648, 0.5868, 0.0572], ["S", 0.3139, 0.2521, 0.9939], ["S", 0.3134, 0.2531, 0.1222], ["W", 0.8145, 0.9204, 0.0568], ["S", 0.4811, 0.5868, 0.9937], ["S", 0.4798, 0.5864, 0.1206], ["W", 0.6472, 0.0867, 0.0571], ["S", 0.3143, 0.7543, 0.9925], ["S", 0.3144, 0.7535, 0.1209], ["W", 0.8139, 0.4202, 0.0574], ["S", 0.4809, 0.0883, 0.9932], ["S", 0.4807, 0.0862, 0.1217], ["W", 0.9818, 0.7534, 0.0568], ["S", 0.6466, 0.4195, 0.9932], ["S", 0.648, 0.4209, 0.1219], ["W", 0.9807, 0.2535, 0.0573], ["S", 0.6484, 0.9209, 0.9926], ["S", 0.6479, 0.92, 0.1208], ["O", 0.721, 0.7322, 0.5005], ["N", 0.6716, 0.1419, 0.3519], ["N", 0.6478, 0.8748, 0.5635], ["Ti", 0.2507, 0.6716, 0.5327], ["O", 0.9256, 0.5485, 0.3912], ["O", 0.1823, 0.4748, 0.5486], ["Ti", 0.2505, 0.1551, 0.5926], ["Ti", 0.7459, 0.9322, 0.2766], ["Ti", 0.1485, 0.8441, 0.6399], ["O", 0.9565, 0.7426, 0.6232], ["O", 0.9984, 0.1173, 0.3793], ["Ti", 0.3807, 0.8829, 0.7157], ["O", 0.2897, 0.34, 0.57], ["N", 0.7873, 0.9797, 0.4451], ["O", 0.9652, 0.9161, 0.5211], ["Ti", 0.3169, 0.4924, 0.6138], ["N", 0.5797, 0.9568, 0.6763], ["Ti", 0.4098, 0.6568, 0.7758], ["Ti", 0.2907, 0.9556, 0.4862], ["Ti", 0.8104, 0.9456, 0.5214], ["O", 0.4302, 0.3302, 0.3706], ["O", 0.3188, 0.6887, 0.7191], ["O", 0.6317, 0.3131, 0.5009], ["O", 0.5348, 0.5544, 0.5941], ["Ti", 0.9736, 0.0552, 0.6606], ["O", 0.0389, 0.3505, 0.7534], ["N", 0.375, 0.674, 0.8532], ["Ti", 0.9639, 0.173, 0.7917], ["O", 0.8895, 0.5934, 0.7598], ["O", 0.3864, 0.4384, 0.6766], ["Ti", 0.5655, 0.6871, 0.5413], ["N", 0.1461, 0.3897, 0.6512], ["N", 0.1578, 0.0244, 0.6531], ["O", 0.0569, 0.9207, 0.7838], ["O", 0.3778, 0.0595, 0.7397], ["O", 0.1831, 0.3578, 0.3057], ["O", 0.8627, 0.7691, 0.4082], ["Ti", 0.6404, 0.0078, 0.4066], ["Ti", 0.7389, 0.2459, 0.5275], ["O", 0.8823, 0.3379, 0.3046], ["O", 0.4137, 0.6219, 0.4908], ["O", 0.2506, 0.0417, 0.5405], ["Ti", 0.9415, 0.19, 0.4468], ["O", 0.8657, 0.8495, 0.3112], ["N", 0.1647, 0.8238, 0.7143], ["Ti", 0.4879, 0.9, 0.5904], ["Ti", 0.6813, 0.8873, 0.7247], ["Ti", 0.0321, 0.28, 0.5672], ["O", 0.0776, 0.7785, 0.3395], ["O", 0.4089, 0.3498, 0.4778], ["Ti", 0.1896, 0.037, 0.7326], ["O", 0.2732, 0.4461, 0.4137], ["Ti", 0.5834, 0.3908, 0.3133], ["O", 0.2881, 0.1209, 0.8623], ["N", 0.645, 0.7344, 0.2361], ["Ti", 0.0598, 0.7586, 0.7793], ["N", 0.0923, 0.2569, 0.4918], ["N", 0.4818, 0.8894, 0.7836], ["O", 0.3452, 0.903, 0.6354], ["O", 0.494, 0.3544, 0.8265], ["O", 0.4671, 0.6278, 0.3581], ["O", 0.1262, 0.6872, 0.5786], ["O", 0.1, 0.1962, 0.8369], ["O", 0.2361, 0.6575, 0.3601], ["O", 0.0555, 0.1281, 0.5891], ["N", 0.7773, 0.0177, 0.7789], ["Ti", 0.3603, 0.4385, 0.3424], ["O", 0.6169, 0.1967, 0.7957], ["O", 0.334, 0.4122, 0.8968], ["O", 0.5376, 0.9885, 0.8819], ["O", 0.5843, 0.7074, 0.7507], ["N", 0.0641, 0.1423, 0.725], ["N", 0.8848, 0.1772, 0.6426], ["O", 0.817, 0.8936, 0.678], ["O", 0.5973, 0.3967, 0.7169], ["O", 0.1967, 0.6401, 0.4601], ["Ti", 0.3765, 0.8419, 0.8488], ["O", 0.8997, 0.1103, 0.2755], ["O", 0.114, 0.8241, 0.455], ["Ti", 0.54, 0.4216, 0.6436], ["Ti", 0.0068, 0.2598, 0.3247], ["Ti", 0.9246, 0.5821, 0.5915], ["O", 0.8485, 0.2087, 0.8476], ["Ti", 0.1092, 0.6836, 0.3977], ["Ti", 0.3625, 0.6587, 0.4092], ["Ti", 0.7013, 0.1391, 0.6535], ["O", 0.3072, 0.2348, 0.7541], ["O", 0.4142, 0.0951, 0.4404], ["Ti", 0.2219, 0.3433, 0.7237], ["Ti", 0.2815, 0.4079, 0.4869], ["O", 0.4391, 0.2472, 0.6204], ["Ti", 0.9785, 0.3579, 0.684], ["O", 0.6607, 0.3676, 0.3884], ["O", 0.9866, 0.3343, 0.3942], ["N", 0.5858, 0.2535, 0.2654], ["O", 0.8807, 0.6061, 0.5209], ["O", 0.8936, 0.3786, 0.5625], ["Ti", 0.7047, 0.1768, 0.2794], ["Ti", 0.8592, 0.9297, 0.382], ["O", 0.7589, 0.5493, 0.303], ["Ti", 0.6518, 0.0658, 0.823], ["Ti", 0.9128, 0.7587, 0.484], ["Ti", 0.8136, 0.3381, 0.3804], ["Ti", 0.301, 0.2912, 0.8398], ["O", 0.9689, 0.5173, 0.6645], ["Ti", 0.5093, 0.2869, 0.4418], ["O", 0.3076, 0.4556, 0.7836], ["O", 0.6941, 0.9142, 0.3495], ["Ti", 0.4977, 0.2547, 0.7705], ["O", 0.186, 0.7829, 0.832], ["O", 0.7705, 0.2927, 0.7031], ["O", 0.6223, 0.1163, 0.5829], ["O", 0.3906, 0.6893, 0.5924], ["O", 0.7645, 0.2109, 0.448], ["Ti", 0.8919, 0.7019, 0.3393], ["Ti", 0.7976, 0.476, 0.704], ["O", 0.4738, 0.8591, 0.4187], ["O", 0.6341, 0.994, 0.2509], ["O", 0.4766, 0.4544, 0.2822], ["O", 0.7358, 0.4898, 0.631], ["N", 0.3804, 0.877, 0.5262], ["O", 0.854, 0.1413, 0.5281], ["H", 0.5141, 0.2122, 0.2345], ["H", 0.7127, 0.7073, 0.2188], ["H", 0.5753, 0.7249, 0.2065], ["H", 0.5875, 0.6547, 0.2637], ["H", 0.1917, 0.0446, 0.8624], ["H", 0.3127, 0.5814, 0.8731], ["H", 0.8749, 0.2931, 0.8682], ["H", 0.4297, 0.49, 0.8981]]}, "definitions": "The barrier for holes is the channel's valence edge less the insulator's, and that for electrons is the insulator's conduction edge less the channel's. By our own rule, the glass's valence edge passes over one filled level for every 20 anions, which in oxides usually puts it 0.2 to 0.7 eV under the highest, and with nitrogen can put it further. Its conduction edge passes over up to as many empty levels that are spread over fewer than ten atoms.", "run_times": ["r²SCAN and HSE06 on the channel in our DFT code, 2 runs (3 to 12 atoms): 22 to 28 s each on 16 vCPUs (AMD EPYC, Intel Xeon).", "melt, quench and vibrations of the glass with PET-MAD, 6 runs (107 atoms): 2,569 to 3,257 s each on 4 vCPUs (AMD EPYC).", "r²SCAN relaxation of the glass in our DFT code, 6 runs (107 atoms): 249 to 757 s each on 16 vCPUs (AMD EPYC).", "levels of the glass in our DFT code, once with HSE06 and twice with dielectric-dependent PBE0, 6 runs (107 atoms): 299 to 1,063 s each on 16 vCPUs (AMD EPYC, Intel Xeon).", "melt and quench of the film with PET-MAD, 16 runs (130 atoms): 1,856 to 2,684 s each on 4 vCPUs (AMD EPYC).", "relaxation of the sheet on the film with PET-MAD and D3, 16 runs (166 atoms): 508 to 703 s each on 4 vCPUs (AMD EPYC).", "r²SCAN+rVV10 relaxation of the stack in our DFT code, 16 runs (166 atoms): 76 to 157 s each on 16 vCPUs (AMD EPYC, Intel Xeon)."]}